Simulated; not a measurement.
{"formula": "Sr2Pd12Cu5", "space_group": "R-3m", "property": "Bader charges", "method": {"name": "r²SCAN, with Bader's analysis of the density", "program": "our DFT code", "known_error": "In our tests on over 100 crystals, our DFT code's and VASP's mean charges of an element differed by 0.01 e in the median, and by about 0.3 e at most, in perchlorates, where our DFT code's match a calculation with all the electrons."}, "notes": ["Sites are numbered by element in the order of the structure's list, and are given only where an element's atoms differ by 0.05 e or more.", "A Bader charge is not an oxidation state: in a salt it's usually smaller, and in an alloy it also counts how the atoms share the space.", "Our own script averages the atoms' charges, and gives any maximum of the density on a bond between two like atoms of a non-metal or metalloid to those atoms.", "Electrons between the atoms, as in an electride, count as an atom's unless the density has a maximum there."], "structure": {"cell": {"a": 9.032, "c": 13.156}, "sites": [["Sr", "6c", 0, 0, 0.3455], ["Pd", "18f", 0.2907, 0, 0], ["Pd", "18h", 0.1584, 0.8416, 0.1821], ["Cu", "6c", 0, 0, 0.0933], ["Cu", "9d", 0.5, 0, 0.5]], "relaxed_in": "r²SCAN", "starting_structure": "a calculated one from the Alexandria database"}, "values": {"mean_charges_e": {"Sr": 1.42, "Pd": -0.32, "Cu": 0.19}, "charges_of_unlike_sites_e": {"Pd1": -0.27, "Pd2": -0.36, "Cu1": 0.23, "Cu2": 0.16}, "mean_basin_volumes_Å3": {"Sr": 17.6, "Pd": 17.8, "Cu": 12.1}}, "ground_state": {"method": "r²SCAN", "program": "our DFT code", "energy_above_hull_meV_per_atom": 37, "magnetic_order": "none"}, "run_times": {"this_property": ["Our DFT code, r²SCAN single point with Bader charges (19 atoms, 400 k-points): 41 s on 16 vCPUs (Intel Xeon)."]}}